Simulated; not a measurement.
{"formula": "K2AgSn3S8", "space_group": "R3m", "property": "electric field gradients and quadrupole couplings", "method": {"name": "r²SCAN+rVV10", "program": "dft", "known_error": "In our tests on 74 crystals, none a known magnet or with a U, 83 quadrupole couplings lay typically 10% from the measured ones, but small ones can be far off, and in four salts with nearly degenerate d orbitals Fe's Mössbauer splittings were mostly 1.6 to 3 times too large."}, "notes": ["The gradients are for atoms at rest. Vzz is the tensor's principal value of largest size. A coupling is the size of eQVzz/h, for the isotope's tabulated quadrupole moment Q (Stone, IAEA, INDC(NDS)-0833, 2021). A site's number counts its element's sites in the structure's order.", "Spin–orbit coupling is left out, which can move the gradients at and beside Sn. In our tests it moved some heavy elements' by next to nothing, and Bi's in Bi₂Se₃ by over half.", "The gradients are those of the magnetic state, whose order, uneven filling of the orbitals or slight distortion can give a site a gradient or an asymmetry that the structure's symmetry forbids. Where it makes a site's atoms differ, the largest is given. An NQR line leaves out the hyperfine field of that order, which would split it.", "The remaining notes are on the crystal's structure and ground state.", "r²SCAN+rVV10 can give a metal moments that are too large, or that the real one lacks, and can choose the wrong order."], "caution": "Some of these results are doubtful; see the notes after them.", "structure": {"cell": {"a": 7.436, "c": 23.727}, "sites": [["K", "3a", 0, 0, 0], ["K", "3a", 0, 0, 0.3511], ["Ag", "3a", 0, 0, 0.5026], ["Sn", "9b", 0.164, 0.836, 0.8324], ["S", "3a", 0, 0, 0.2257], ["S", "3a", 0, 0, 0.7683], ["S", "9b", 0.1612, 0.8388, 0.1062], ["S", "9b", 0.1721, 0.8279, 0.5603]], "relaxed_in": "r²SCAN+rVV10", "starting_structure": "a calculated one from the Alexandria database"}, "values": {"sites": {"K1": {"Vzz_1e21_V_per_m2": -2.92, "asymmetry": 0.0, "Vzz_axis": "along c", "isotope": "39K", "quadrupole_coupling_size_MHz": 4.26, "highest_NQR_line_MHz": 2.13}, "K2": {"Vzz_1e21_V_per_m2": -3.59, "asymmetry": 0.0, "Vzz_axis": "along c (towards a neighbouring S)", "isotope": "39K", "quadrupole_coupling_size_MHz": 5.24, "highest_NQR_line_MHz": 2.62}, "Ag": {"Vzz_1e21_V_per_m2": -0.79, "asymmetry": 0.0}, "Sn": {"Vzz_1e21_V_per_m2": 4.99, "asymmetry": 0.07}, "S1": {"Vzz_1e21_V_per_m2": -5.41, "asymmetry": 0.0, "isotope": "33S", "quadrupole_coupling_size_MHz": 9.08, "highest_NQR_line_MHz": 4.54}, "S2": {"Vzz_1e21_V_per_m2": -4.07, "asymmetry": 0.0, "isotope": "33S", "quadrupole_coupling_size_MHz": 6.83, "highest_NQR_line_MHz": 3.42}, "S3": {"Vzz_1e21_V_per_m2": 6.13, "asymmetry": 0.85, "isotope": "33S", "quadrupole_coupling_size_MHz": 10.3, "highest_NQR_line_MHz": 5.73}, "S4": {"Vzz_1e21_V_per_m2": -6.07, "asymmetry": 0.67, "isotope": "33S", "quadrupole_coupling_size_MHz": 10.2, "highest_NQR_line_MHz": 5.46}}}, "ground_state": {"method": "r²SCAN+rVV10", "program": "dft", "energy_above_hull_meV_per_atom": 51, "magnetic_order": "antiferromagnetic", "kind_of_order_is_decided_in_this_method": false}, "notes_on_the_results": {"notes": ["At Ag, Sn, S1, S2, S3 and S4, a coarser mesh of k-points may change the gradient by up to a quarter, or by 0.04 × 10²¹ V/m² where it is small.", "Where the asymmetry is near 1, Vzz's sign and axis say little.", "The remaining notes are on the crystal's structure and ground state.", "The magnetic order is undecided, since the lowest states are too close to rank with confidence. The spins lie 7.4 Å or more apart and hardly couple, so they would be paramagnetic at all but the lowest temperatures.", "The Ag ions lie on a symmetry axis and, by a rough count from the net moment, may have their d level partly filled. Uniform strains that split it led to no clearly lower state, but no run started from a Jahn–Teller distortion that alternates from ion to ion. So r²SCAN+rVV10 could have missed a gap that needs such a distortion, or an order of the orbitals or charges.", "The ground state's Fermi level lies about 0.3 eV below a gap of about 0.6 eV, with 2 holes between them for every 28 atoms."]}, "run_times": {"this_property": ["r²SCAN+rVV10 single point with electric field gradients, 2 runs (28 atoms, spin-polarised): 74 s (100 k-points) and 2.6 min (196 k-points) on 16 vCPUs (Intel Xeon)."]}}